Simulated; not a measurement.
{"reaction": "[Fe(C₃H₄N₂)(H₂O)₅]³⁺ + e⁻ ⇌ [Fe(C₃H₄N₂)(H₂O)₅]²⁺", "what": "Reduction of Fe(III) with 1 × pyrazole, at a net charge of +3, to Fe(II), with no proton", "ligand": {"name": "pyrazole", "as_a_neutral_molecule": "C₃H₄N₂", "SMILES_without_its_movable_protons,_and_with_its_donors_numbered": "c1cc[n-:1][n:2]1"}, "about": "An equilibrium in water at 25 °C and infinite dilution, of the sort that decides what wet etches, cleans and polishes dissolve and keep in solution. A complex here has one central atom, and is given in its lowest form found, with whatever number of bound waters that has. Ions and ligands are crossed to fill series, so many of these species would really precipitate, polymerise or react further, or form too slowly to be seen, and none of that is considered.", "series": ["Reduction of M(III) with 1 × pyrazole, at a net charge of +3, to M(II), with no proton", "Reduction of Fe(III) with 1 × L, at a net charge of +3, to Fe(II), with no proton", "Reduction of Fe(III) with n × pyrazole, at a net charge of +3, to Fe(II), with no proton", "Reduction of Fe(III) with 1 × pyrazole, at a net charge of q, to Fe(II), with no proton"], "method": {"solvent": "There are two models of the water, both inside a continuum. The fuller one gives each solute 12 explicit outer waters, beyond any that are bound to its centre. The other has no outer waters. The continuum has no hydrogen bonds, and hydrates small or highly charged ions too weakly, so without outer waters a reaction that neutralises charge is often too favourable by many powers of ten.", "structures": "The learned potential OrbMol-v2, with a cheap continuum and corrections from DFT, searched the number of bound waters, the donors, the protons' places, the shape and the conformation. The lowest forms were then relaxed in B3LYP-D4 by PySCF, in C-PCM water with SMD's radii, with def2-SVP on H to F, def2-TZVP on heavier atoms (less the main groups' f functions), and diffuse functions on N, chalcogens and halogens. They were ranked by their free energy in ωB97M-V, the main method, less 8 kJ/mol for each bound water, which is our estimate of its gain from outer waters. The lowest was given outer waters, as were any close second and any likely form with one or two more bound waters, which may last only among outer ones. The lowest of those was then taken, by that method and the potential's vibrations, or by DFT's own where those were in doubt. It's used in every method. The model with no outer waters uses the form from which that cluster was begun, which needn't be its own lowest. Except under its clusters, a species is described below as it is with no outer waters.", "outer_waters": "The learned potential searched about 250 arrangements of the outer waters on that form, and B3LYP-D4 relaxed the whole of the likeliest cluster in which the solute keeps its protons and ligands. Its vibrations are from one-sided differences of DFT's forces, less the potential's estimate of their anharmonic error. A solute X has the chemical potential of X(H₂O)₁₂, less that of (H₂O)₁₂ at a twelfth of the liquid's concentration. One minimum so stands for the liquid's many arrangements. Bound waters may come off as it relaxes, which leaves more than 12 outer ones, and those further ones are subtracted at water's own chemical potential. The solute's conformation isn't searched again among the waters, so it may keep an inner hydrogen bond that they would really open. A free ligand, or an ion with only water's ligands, usually has the mean of two or three independent searches. Any CCSD(T) value with outer waters is ωB97M-V's, plus what CCSD(T) changes in the reaction without them, in which each proton is for this counted as H₃O⁺ less H₂O. There is none if a species has another form among the waters.", "free_energies": "All methods share the terms for nuclear motion: a rigid rotor with B3LYP-D4's unscaled harmonic vibrations, from differences of its forces, with Grimme's free-rotor entropy for modes under about 100 cm⁻¹. Small imaginary wavenumbers, which waters' nearly free turns often give, count as real. The terms include the spin's multiplicity and the symmetry number, which for a complex and its clusters is that of its donors on the nearest ideal polyhedron, halved if it's chiral and its ligand isn't. A linear complex has the whole molecule's, if that is larger. Other forms, conformers and orbital degeneracy aren't counted. Solutes are at 1 mol/L, and water is the pure liquid.", "stand_ins": "So it searched again, with a closed-shell element standing in for the centre, for the forms of [Fe(C₃H₄N₂)(H₂O)₅]³⁺. DFT relaxed both results with the real element, and the second was taken if it was clearly lower or a new form.", "energies": "Final energies are single points by PySCF, in the def2-TZVPD basis with density fitting, in SMD's continuum of water at 25 °C, with SMD18's radii for Br and I and at least 2 Å for each metal. Elements past Kr have def2's scalar-relativistic core potentials, and there is no other relativity, no spin–orbit coupling and no counterpoise correction. The second continuum is C-PCM, with 1.2 times the van der Waals radii (1.32 Å for H, and at least 2.4 Å for metals) and no surface tensions. The values in a vacuum are on the same structures. There most ions with two or more negative charges don't bind their last electrons, which only the basis holds in. Open shells are unrestricted. Several fillings of the centre's open shell were tried where its levels lie close.", "water": "With outer waters, a water molecule's chemical potential is the step from (H₂O)₁₂ to (H₂O)₁₃, by the means of about 16 searches of each. Without them, it's that of one molecule in the continuum, at 55.34 mol/L.", "protons": "With outer waters, the proton's chemical potential is calculated, as the step from (H₂O)₁₂ to H⁺(H₂O)₁₂. Without them it isn't calculated: its hydration free energy is −1112.5 kJ/mol, which Tissandier and colleagues derived from measurements (as given by Kelly, Cramer and Truhlar, J. Phys. Chem. B 111, 408).", "electrons": "The electron is at the standard hydrogen electrode, with H₂ gas at 1 bar calculated in the same method.", "properties": "Charges, spins and Wiberg's bond orders are of ωB97M-V's orbitals in SMD, in intrinsic atomic orbitals that are built on the free atoms' Hartree–Fock orbitals. The frontier levels are that calculation's too, where the lowest empty one is often a diffuse state, and the dipole is about the centre of mass.", "tests": "Of 464 species that were searched again with twice the starts, 13 came out over 14 kJ/mol lower with outer waters, which is 2.5 powers of ten in a constant, and 13 as much higher. The largest fall was 25 kJ/mol. Of 925 searches of outer waters on ions that had several, 1 ended over 25 kJ/mol above their middle one, or the lower of two. Such a stray is left out, but wouldn't be noticed in a complex with a ligand, which nearly always has only one. In 189 reactions with no outer waters, ωB97M-V/def2-QZVPPD was 2.9 kJ/mol from the main method on average (4.2% of their free energies' mean size). In 189 reactions with no outer waters, ωB97M-V by Psi4 was 0.9 kJ/mol from the main method on average (1.3% of their free energies' mean size).", "runs": "The runs below include those on rival forms, whose warnings needn't apply to the forms that are used."}, "results": [{"model": "with 12 outer waters", "equation": "[Fe(C₃H₄N₂)(H₂O)₅]³⁺ + e⁻ ⇌ [Fe(C₃H₄N₂)(H₂O)₅]²⁺", "known_error": "Against 76 potentials that were measured, or follow from measured constants, ωB97M-V's values with 12 outer waters were 0.20 V off on average (34% of their mean size), with a mean error of +0.12. The other methods' average misses were: PBE0-D3(BJ) 0.19, r²SCAN-D4 0.31, CCSD(T) 0.08 (on 12). Between like-charged cases that differ only in the ion or the ligand, the 104 changes were off by 35% of their measured mean size, and 96% of the 83 of 0.2 V or more had the right sign. Within one oxidation state, the 46 changes were off by 14% of their measured mean size, and 100% of the 35 of 0.2 V or more had the right sign. The check of ωB97M-V, whose marks were 0.3 V, 50% and 85%, was passed. For the 11 with this case's charges, the mean error was +0.10, with a standard deviation of 0.11. For the 5 with this ion, the mean error was +0.23, with a standard deviation of 0.18. Too few have this ligand to give an error for those.", "scatter": "Independent searches of one solute's outer waters scatter by about 6 kJ/mol, which here is a standard deviation of about 0.08 in the value.", "standard potential against the hydrogen electrode, in V": {"ωB97M-V": 1.08, "PBE0-D3(BJ)": 0.96, "r²SCAN-D4": 0.43}, "agreement": "The 3 methods agree in sign, and span 0.65, or 60% of ωB97M-V's value. They share the structures and the model of the water, whose errors aren't in that spread."}, {"model": "with no outer waters", "equation": "[Fe(C₃H₄N₂)(H₂O)₅]³⁺ + e⁻ ⇌ [Fe(C₃H₄N₂)(H₂O)₅]²⁺", "known_error": "Against 76 potentials that were measured, or follow from measured constants, ωB97M-V's values with no outer waters were 0.47 V off on average (83% of their mean size), with a mean error of +0.43. The other methods' average misses were: PBE0-D3(BJ) 0.36, r²SCAN-D4 0.27, LC-ωPBE-D3(BJ) 0.44, CCSD(T) 0.29 (on 12). Between like-charged cases that differ only in the ion or the ligand, the 104 changes were off by 29% of their measured mean size, and 99% of the 83 of 0.2 V or more had the right sign. Within one oxidation state, the 46 changes were off by 18% of their measured mean size, and 100% of the 35 of 0.2 V or more had the right sign. The check of ωB97M-V, whose marks were 0.3 V, 50% and 85%, was missed. For the 11 with this case's charges, the mean error was +0.71, with a standard deviation of 0.29. For the 5 with this ion, the mean error was +0.36, with a standard deviation of 0.45. Too few have this ligand to give an error for those.", "standard potential against the hydrogen electrode, in V": {"ωB97M-V": 1.87, "PBE0-D3(BJ)": 1.54, "r²SCAN-D4": 1.05, "LC-ωPBE-D3(BJ)": 1.84}, "agreement": "The 4 methods agree in sign, and span 0.82, or 44% of ωB97M-V's value. They share the structures and the model of the water, whose errors aren't in that spread.", "in_another_continuum": {"ωB97M-V in C-PCM": 2.34}}], "free_energy's_parts_kJ_per_mol, with H₂ as the reductant": {"ωB97M-V energy in a vacuum": -1.2, "ωB97M-V SMD solvation": 964.2, "the protons' cited hydration": -1112.5, "B3LYP-D4 nuclear motion, with spin and symmetry": -30.7, "total with no outer waters": -180.2, "ωB97M-V change to the model with outer waters": 75.6, "total with 12 outer waters": -104.5}, "second_search": {"about": "The species were searched again, with twice the starts and other random numbers, and their outer waters once more. The record's other values are the first search's.", "equation": "[Fe(C₃H₄N₂)(H₂O)₅]³⁺ + e⁻ ⇌ [Fe(C₃H₄N₂)(H₂O)₅]²⁺", "ωB97M-V's standard potential against the hydrogen electrode, in V": {"with 12 outer waters": 1.09, "with no outer waters": 1.82}, "ωB97M-V_free_energy_above_the_first_search's_form_with_no_outer_waters_kJ_per_mol": {"[Fe(C₃H₄N₂)(H₂O)₅]³⁺": -3.6, "[Fe(C₃H₄N₂)(H₂O)₅]²⁺": 1.1}}, "species": [{"species": "[Fe(C₃H₄N₂)(H₂O)₅]³⁺", "spin": "sextet", "spins_tried": ["sextet"], "ωB97M-V_⟨S²⟩": 8.755, "coordination_number": 6, "shape": "octahedral", "opposite_each_other": ["H₂O and H₂O", "H₂O and H₂O", "H₂O and ring N of C₃H₄N₂"], "bonds_to_the_centre": [{"donor": "ring N of C₃H₄N₂", "B3LYP-D4_lengths_Å": [2.024], "ωB97M-V_bond_orders": [0.36]}, {"donor": "H₂O", "B3LYP-D4_lengths_Å": [2.034, 2.051, 2.052, 2.066, 2.079], "ωB97M-V_bond_orders": [0.26, 0.25, 0.25, 0.24, 0.22]}], "ωB97M-V_charges_e": {"Fe": 1.99, "C₃H₄N₂": 0.24, "H₂O, on average": 0.15}, "ωB97M-V_spin_on_the_centre": 4.39, "the_ligands'_movable_protons_are_on": {"ring N": 1}, "most_positive_proton": {"on": "O", "ωB97M-V_charge_e": 0.459, "B3LYP-D4_bond_length_Å": 0.974}, "ωB97M-V_levels_eV": {"highest filled": -10.314, "lowest empty": -2.69}, "ωB97M-V_dipole_D": 12.95, "ωB97M-V_SMD_solvation_energy_kJ_per_mol": -1791.5, "B3LYP-D4_zero_point_energy_kJ_per_mol": 517.6, "symmetry_number": 4, "searched": {"relaxations by the learned potential": 704, "constitutions ranked by DFT": 26, "forms that DFT began to relax": 11}, "B3LYP-D4_harmonic_wavenumbers_cm⁻¹": "43 58 85 93 105 122 126 133 162 166 170 174 185 193 201 220 232 255 288 314 324 332 353 393 403 426 430 440 594 625 630 635 648 666 681 683 793 913 914 954 962 1060 1069 1132 1202 1278 1363 1430 1532 1538 1560 1571 1574 1580 1584 3270 3278 3288 3558 3710 3711 3715 3716 3721 3791 3793 3796 3796 3799", "B3LYP-D4_atoms_Å": "Fe 0.000 0.000 0.000; C -1.178 -2.798 -2.849; C -1.932 -3.320 -1.790; C -1.661 -2.487 -0.706; N -0.796 -1.517 -1.079; N -0.520 -1.728 -2.383; H -1.069 -3.114 -3.885; H -2.585 -4.188 -1.815; H -2.031 -2.521 0.316; O 1.627 -1.114 0.563; O 1.020 0.617 -1.688; O -0.945 -0.539 1.719; O 0.875 1.584 1.025; O -1.560 1.247 -0.469; H 2.428 -0.653 0.870; H 1.198 2.343 0.510; H 0.768 1.466 -2.094; H -1.434 2.210 -0.393; H -1.682 0.000 2.056; H 0.122 -1.106 -2.875; H 1.993 0.579 -1.679; H 1.915 -1.878 0.034; H 0.405 1.943 1.798; H -2.099 1.088 -1.264; H -0.421 -0.838 2.484", "its_clusters_with_outer_waters": [{"hydrogen_bonds_given_to_the_outer_waters": 10, "hydrogen_bonds_taken_from_them": 1, "ωB97M-V_charge_on_them_e": 0.84, "B3LYP-D4_bonds_to_the_centre_Å": {"ring N of C₃H₄N₂": [2.083], "H₂O": [1.987, 2.027, 2.068, 2.075, 2.075]}, "ωB97M-V_chemical_potential_less_that_with_no_outer_waters_kJ_per_mol": -87.9}], "the_first_cluster's_B3LYP-D4_atoms_Å": "Fe 0.000 0.000 0.000; C -1.155 -2.485 -3.193; C -1.714 -3.280 -2.192; C -1.382 -2.636 -0.991; N -0.670 -1.528 -1.248; N -0.544 -1.454 -2.585; H -1.146 -2.583 -4.276; H -2.279 -4.199 -2.319; H -1.620 -2.905 0.035; O 1.764 -1.014 0.405; O 0.981 0.794 -1.639; O -0.849 -0.889 1.612; O 0.652 1.562 1.201; O -1.649 1.011 -0.457; H 1.837 -1.320 1.344; H 1.327 2.190 0.811; H 0.760 1.758 -1.792; H -1.751 2.003 -0.418; H -1.561 -0.354 2.079; H -0.021 -0.680 -2.995; H 1.968 0.754 -1.522; H 2.569 -0.484 0.163; H -0.064 2.115 1.628; H -2.452 0.587 -0.888; H -0.205 -1.235 2.283; O -2.739 0.597 2.693; H -3.543 0.521 2.105; H -3.031 0.338 3.580; O 1.333 -1.624 2.992; H 1.630 -0.787 3.433; H 1.573 -2.363 3.571; O 0.511 3.416 -1.802; H -0.312 3.623 -1.299; H 0.453 3.897 -2.641; O -1.733 3.642 -0.222; H -2.548 4.125 -0.428; H -1.661 3.610 0.762; O -3.783 -0.113 -1.463; H -3.669 -1.045 -1.706; H -4.177 0.334 -2.257; O 5.915 0.431 -1.918; H 5.851 0.224 -2.864; H 6.454 -0.288 -1.549; O 3.483 0.702 -0.700; H 3.417 1.618 -0.359; H 4.363 0.603 -1.140; O -1.337 2.900 2.347; H -1.925 2.135 2.578; H -1.163 3.379 3.171; O -4.852 0.333 1.058; H -4.542 0.182 0.135; H -5.418 1.119 1.012; O 2.464 3.163 0.092; H 2.736 3.955 0.581; H 1.897 3.474 -0.652; O 1.902 0.911 3.673; H 2.840 1.152 3.635; H 1.534 1.178 2.803; O -4.865 1.104 -3.624; H -5.663 1.614 -3.411; H -4.272 1.744 -4.050"}, {"species": "[Fe(C₃H₄N₂)(H₂O)₅]²⁺", "spin": "quintet", "spins_tried": ["quintet"], "ωB97M-V_⟨S²⟩": 6.006, "coordination_number": 6, "shape": "octahedral", "opposite_each_other": ["H₂O and H₂O", "H₂O and H₂O", "H₂O and ring N of C₃H₄N₂"], "bonds_to_the_centre": [{"donor": "ring N of C₃H₄N₂", "B3LYP-D4_lengths_Å": [2.111], "ωB97M-V_bond_orders": [0.22]}, {"donor": "H₂O", "B3LYP-D4_lengths_Å": [2.15, 2.151, 2.158, 2.166, 2.247], "ωB97M-V_bond_orders": [0.16, 0.16, 0.15, 0.15, 0.12]}], "ωB97M-V_charges_e": {"Fe": 1.43, "C₃H₄N₂": 0.12, "H₂O, on average": 0.09}, "ωB97M-V_spin_on_the_centre": 3.79, "the_ligands'_movable_protons_are_on": {"ring N": 1}, "most_positive_proton": {"on": "O", "ωB97M-V_charge_e": 0.437, "B3LYP-D4_bond_length_Å": 0.971}, "ωB97M-V_levels_eV": {"highest filled": -8.914, "lowest empty": 0.374}, "ωB97M-V_dipole_D": 10.05, "ωB97M-V_SMD_solvation_energy_kJ_per_mol": -827.3, "B3LYP-D4_zero_point_energy_kJ_per_mol": 510.3, "symmetry_number": 4, "searched": {"relaxations by the learned potential": 528, "constitutions ranked by DFT": 27, "forms that DFT began to relax": 9}, "other_forms": [{"form": "[Fe(C₃H₄N₂)(H₂O)₄]²⁺", "spin": "quintet", "shape": "trigonal bipyramidal", "donors": {"ring N of C₃H₄N₂": 1, "H₂O": 4}, "the_ligands'_movable_protons_are_on": {"ring N": 1}, "free_energy_above_it_with_no_outer_waters_kJ_per_mol": {"ωB97M-V": 14.0, "PBE0-D3(BJ)": 10.3, "r²SCAN-D4": 13.5, "LC-ωPBE-D3(BJ)": 8.7}}], "B3LYP-D4_harmonic_wavenumbers_cm⁻¹": "13 48 71 81 86 96 101 108 116 120 128 129 136 139 151 196 200 222 242 266 289 296 317 331 347 371 388 391 481 507 544 549 563 611 652 704 781 894 923 936 958 1054 1069 1143 1198 1292 1392 1438 1517 1561 1573 1574 1578 1580 1606 3259 3268 3279 3551 3745 3747 3754 3755 3758 3822 3822 3830 3832 3833", "B3LYP-D4_atoms_Å": "Fe 0.000 0.000 0.000; C -3.566 2.116 -0.874; C -2.996 2.324 -2.127; C -1.751 1.672 -2.067; N -1.575 1.109 -0.863; N -2.686 1.391 -0.158; H -4.518 2.428 -0.449; H -3.423 2.869 -2.965; H -0.980 1.583 -2.830; O -1.244 -0.116 1.868; O 0.882 1.765 0.858; O 1.237 0.061 -1.777; O 1.547 -1.171 0.944; O -0.920 -1.861 -0.560; H 2.460 -1.099 0.622; H -0.868 0.356 2.629; H 2.178 -0.152 -1.677; H 1.838 1.739 1.027; H -1.382 -1.877 -1.414; H 0.722 2.595 0.378; H -1.420 -1.016 2.188; H 1.205 0.854 -2.336; H 1.606 -1.166 1.913; H -2.762 1.048 0.801; H -0.339 -2.640 -0.560", "its_clusters_with_outer_waters": [{"hydrogen_bonds_given_to_the_outer_waters": 10, "hydrogen_bonds_taken_from_them": 3, "ωB97M-V_charge_on_them_e": 0.49, "B3LYP-D4_bonds_to_the_centre_Å": {"ring N of C₃H₄N₂": [2.128], "H₂O": [2.158, 2.168, 2.183, 2.21, 2.215]}, "ωB97M-V_chemical_potential_less_that_with_no_outer_waters_kJ_per_mol": -19.3}], "the_first_cluster's_B3LYP-D4_atoms_Å": "Fe 0.000 0.000 0.000; C -3.520 2.302 -0.574; C -2.841 2.878 -1.643; C -1.592 2.229 -1.669; N -1.518 1.324 -0.687; N -2.694 1.381 -0.038; H -4.512 2.477 -0.163; H -3.200 3.660 -2.308; H -0.751 2.372 -2.343; O -1.316 -0.470 1.678; O 0.937 1.560 1.179; O 1.326 0.575 -1.672; O 1.560 -1.388 0.739; O -0.876 -1.640 -1.095; H 2.292 -1.428 0.075; H -0.977 -0.164 2.560; H 2.165 0.057 -1.617; H 1.531 1.208 1.883; H -0.610 -1.613 -2.043; H 1.474 2.137 0.582; H -1.535 -1.420 1.819; H 1.571 1.522 -1.564; H 1.160 -2.292 0.751; H -2.832 0.768 0.768; H -0.565 -2.497 -0.724; O 2.238 0.005 2.985; H 2.150 -0.669 2.268; H 3.158 -0.021 3.288; O 1.921 3.122 -0.805; H 1.285 3.870 -0.653; H 2.805 3.518 -0.838; O 0.080 -3.655 0.522; H -0.593 -3.617 1.247; H 0.351 -4.580 0.435; O -0.972 2.758 4.662; H -0.938 3.115 3.743; H -0.321 3.275 5.160; O -0.281 0.166 4.104; H -0.493 1.091 4.381; H 0.672 0.157 3.864; O 2.298 -2.855 -3.295; H 1.942 -3.691 -2.959; H 1.508 -2.297 -3.484; O 0.035 4.978 -0.187; H -0.340 4.538 0.612; H 0.386 5.823 0.132; O 3.299 -1.269 -1.346; H 3.042 -1.918 -2.054; H 4.265 -1.195 -1.368; O 0.195 -1.078 -3.555; H 0.564 -0.282 -3.109; H -0.251 -0.768 -4.357; O -1.021 -2.358 4.886; H -1.709 -2.346 5.568; H -0.799 -1.410 4.720; O -1.782 -3.102 2.395; H -1.565 -2.925 3.349; H -2.678 -3.470 2.381; O -0.900 3.443 1.965; H -1.785 3.165 1.682; H -0.302 2.699 1.710"}], "run_times": ["a search by a learned potential (OrbMol-v2, with a cheap continuum), with single points by B3LYP-D4 in C-PCM water in PySCF, 3 runs (3 to 28 atoms): 18 to 736 s each on 8 vCPUs (AMD EPYC).", "relaxation of the likeliest forms by B3LYP-D4 in C-PCM water, in PySCF, 6 runs (25 to 28 atoms): 637 to 2,559 s each on 16 vCPUs (AMD EPYC, Intel Xeon).", "a search by a learned potential (OrbMol-v2, with a cheap continuum), with single points and forces by B3LYP-D4 in C-PCM water in PySCF, 4 runs (28 atoms): 966 to 1,371 s each on 8 vCPUs (AMD EPYC, Intel Xeon).", "a search by a learned potential (OrbMol-v2, with a cheap continuum and a closed-shell stand-in for the centre), with single points and forces by B3LYP-D4 in C-PCM water in PySCF (25 atoms): 713 s on 8 vCPUs (AMD EPYC).", "relaxation of the likeliest forms by B3LYP-D4 in C-PCM water, in PySCF (3 atoms): 17 s on 4 vCPUs (AMD EPYC).", "vibrations by B3LYP-D4 in C-PCM water, in PySCF, 2 runs (2 to 3 atoms): 5 to 7 s each on 4 vCPUs (AMD EPYC).", "def2-TZVPD single points in PySCF, in four functionals in SMD water, and in ωB97M-V also in C-PCM and a vacuum, 18 runs (2 to 28 atoms): 5 to 2,634 s each on 4 vCPUs (AMD EPYC, Intel Xeon).", "vibrations by B3LYP-D4 in C-PCM water, in PySCF, 7 runs (22 to 28 atoms): 581 to 1,488 s each on 16 vCPUs (AMD EPYC, Intel Xeon).", "a search of outer waters by a learned potential (OrbMol-v2, with a cheap continuum), 4 runs (61 atoms): 712 to 1,657 s each on 32 vCPUs (AMD EPYC, Intel Xeon).", "relaxation with outer waters by B3LYP-D4 in C-PCM water, in PySCF, 4 runs (61 atoms): 1,115 to 2,304 s each on 32 vCPUs (AMD EPYC).", "vibrations with outer waters by B3LYP-D4 in C-PCM water, in PySCF, 20 runs (61 atoms): 1,750 to 3,400 s each on 32 vCPUs (AMD EPYC, Intel Xeon).", "def2-TZVPD single points in PySCF, in three functionals in SMD water, 4 runs (61 atoms): 1,015 to 1,526 s each on 32 vCPUs (AMD EPYC, Intel Xeon).", "a search by a learned potential (OrbMol-v2, with a cheap continuum), with single points and forces by B3LYP-D4 in C-PCM water in PySCF, 2 runs (28 atoms): 731 to 987 s each on 16 vCPUs (AMD EPYC).", "a search by a learned potential (OrbMol-v2, with a cheap continuum and a closed-shell stand-in for the centre), with single points and forces by B3LYP-D4 in C-PCM water in PySCF (25 atoms): 645 s on 16 vCPUs (AMD EPYC).", "relaxation by B3LYP-D4 in C-PCM water, in PySCF (2 atoms): 17 s on 4 vCPUs (AMD EPYC)."]}